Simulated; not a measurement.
{"formula": "Ti3O", "space_group": "P312", "property": "relaxed structure and formation energy", "method": {"name": "r²SCAN", "program": "dft", "known_error": "On compounds other than oxides and halides in our tests, it missed measured formation enthalpies by 0.06 eV per atom and volumes by 1.6% on average."}, "notes": ["A learned potential took the relaxation's first steps, and DFT finished it. No distortion of lower symmetry was looked for, except any that an order of spins or orbitals brings, so the crystal may be unstable against one.", "The hull is built from a list of measured and predicted phases of these elements, in the same method. Most of those were relaxed by a learned potential and then loosely by DFT, which in a few left the potential's cell as it was.", "In our tests the cohesive energies of 22 transition metals missed by 0.4 eV per atom on average, and a compound carries its elements' errors in proportion.", "The states at the Fermi level are averaged over about 0.1 eV.", "A label such as Ti1 counts that element's sites, in the structure's order.", "The formation energy is relative to ω-Ti (lower in r²SCAN than its usual form) and O₂ molecules.", "A real form can lie above another if it is made at high pressure or temperature. DFT can also misrank two forms, as r²SCAN puts rutile above anatase, and hcp Co above bcc."], "structure": {"cell": {"a": 5.131, "c": 14.221}, "sites": [["Ti", "6l", 0.0066, 0.3339, 0.9117], ["Ti", "6l", 0.3334, 0.0052, 0.5787], ["Ti", "6l", 0.3338, 0.0062, 0.2447], ["O", "1a", 0, 0, 0], ["O", "1c", "1/3", "2/3", 0], ["O", "2g", 0, 0, 0.3332], ["O", "2i", "2/3", "1/3", 0.3331]], "relaxed_in": "r²SCAN", "before_relaxation": {"source": "a calculated one from the Materials Project", "space_group": "P312", "cell": {"a": 5.135, "c": 14.235}, "sites": [["Ti", "6l", 0.0058, 0.3339, 0.9115], ["Ti", "6l", 0.3334, 0.0045, 0.5785], ["Ti", "6l", 0.3338, 0.0054, 0.2445], ["O", "1a", 0, 0, 0], ["O", "1c", "1/3", "2/3", 0], ["O", "2g", 0, 0, 0.3332], ["O", "2i", "2/3", "1/3", 0.3331]]}}, "values": {"formation_energy_eV_per_atom": -1.521, "energy_above_hull_meV_per_atom": 10, "cohesive_energy_eV_per_atom": 5.74, "band_gap_eV": 0.0, "states_at_fermi_level_per_eV_per_atom": 0.52, "unenhanced_sommerfeld_coefficient_mJ_per_K2_per_mol_of_atoms": 1.23, "density_g_per_cm3": 4.9, "volume_Å3_per_atom": 13.51, "magnetic_order": "none", "dimensions_of_bonding": 3, "is_polar": false, "nearest_neighbours_Å": {"Ti–O": 2.11}, "neighbours": {"Ti1, Ti2 and Ti3": "2 O at 2.11 Å (89° apart) and 12 Ti at 2.78 to 3.06 Å", "O1, O2, O3 and O4": "6 Ti at 2.11 Å [OTi₆ octahedron]"}, "lowest_mixture_of_other_formulas": [{"formula": "Ti4O", "space_group": "R-3", "share_of_atoms": 0.625, "formation_energy_eV_per_atom": -1.223, "structure_is_by_analogy": true}, {"formula": "Ti2O", "space_group": "Pnnm", "share_of_atoms": 0.375, "formation_energy_eV_per_atom": -1.986, "structure_is_by_analogy": true}], "energy_above_that_mixture_meV_per_atom": -11}, "measured": ["Measured on Ti3O (P-31c): volume 13.72 Å³/atom (diffraction)."], "notes_on_the_results": {"notes": ["The crystal lies 10 meV per atom above another structure of this formula, one from our own calculations in space group Cmmm. That structure has a formation energy of −1.531 eV per atom and 13.3 Å³ per atom, and is listed with 4 atoms in its primitive cell. On its own mesh of k-points, that structure's gap is zero in r²SCAN.", "The relaxed crystal is itself among the listed phases, one from the Materials Project, and the Materials Project or the COD lists a sample in its space group.", "No lower state came from starting with parallel spins."]}, "run_times": {"relaxation_and_ground_state": ["r²SCAN single point, 2 runs (24 atoms): 36 s (96 k-points, light settings) and 61 s (48 k-points, spin-polarised) on 4 vCPUs.", "r²SCAN single point, 3 runs (24 atoms): from 10 s (96 k-points, spin-polarised, light settings) to 39 s (324 k-points) on 16 vCPUs, summing to 76 s.", "r²SCAN relaxation (24 atoms, 147 k-points, 6 steps): 50 s on 16 vCPUs (AMD EPYC).", "r²SCAN single point with band energies (24 atoms, 147 k-points, bands at 109 k-points): 47 s on 16 vCPUs (AMD EPYC).", "Together these used 53 vCPU-minutes."]}}